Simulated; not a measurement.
{"formula": "PbCuAsS3", "space_group": "Pmn2_1", "property": "relaxed structure and ground state", "method": {"name": "BLYP", "program": "dft", "in_general": "The crystal is relaxed with density functional theory in a plane-wave PAW code, using BLYP, a GGA functional, with spin. DFT starts from a learned potential's guess (PET-MAD or PET-OMat) where that lies near the starting structure, and from the starting structure too where the guess goes far. A few collinear magnetic orders are tried wherever a moment survives, and the relaxation keeps the starting symmetry unless such an order lowers it. All this is at 0 K, for perfectly ordered crystals, without zero-point energy, spin–orbit coupling, a Hubbard U or long-range dispersion forces.", "caveats": ["Spin–orbit coupling, which is left out, may narrow or close this gap. In our tests on 186 insulators with lead, pooled over methods from PBE and r²SCAN to hybrids and G₀W₀, it took 0.3 eV off the gap in the median, and up to 1.4."]}, "structure": {"cell": {"a": 7.836, "b": 8.655, "c": 9.537}, "sites": [["Pb", "2a", 0, 0.0218, 0], ["Pb", "2a", 0, 0.416, 0.3163], ["Cu", "4b", 0.235, 0.2306, 0.7207], ["As", "2a", 0, -0.0054, 0.4622], ["As", "2a", 0, 0.5708, 0.8748], ["S", "2a", 0, 0.237, 0.571], ["S", "2a", 0, 0.7104, 0.0902], ["S", "4b", 0.2243, 0.0269, 0.3045], ["S", "4b", 0.2249, 0.4002, 0.915]], "relaxed_in": "BLYP", "starting_structure": "a measured one from the Crystallography Open Database", "before_relaxation": {"space_group": "Pmn2_1", "cell": {"a": 7.634, "b": 8.076, "c": 8.737}, "sites": [["Pb", "2a", 0, 0.0537, 0], ["Pb", "2a", 0, 0.421, 0.3134], ["Cu", "4b", 0.2411, 0.2257, 0.7348], ["As", "2a", 0, 0.0041, 0.4646], ["As", "2a", 0, 0.5632, 0.8809], ["S", "2a", 0, 0.2515, 0.5863], ["S", "2a", 0, 0.722, 0.0997], ["S", "4b", 0.2247, 0.0587, 0.3013], ["S", "4b", 0.2294, 0.3958, 0.9507]]}}, "values": {"volume_Å3_per_atom": 26.95, "density_g_per_cm3": 4.54, "formation_energy_eV_per_atom": -0.341, "band_gap_eV": 0.75, "least_direct_gap_eV": 0.79, "magnetic_order": "none"}, "measured": ["Measured at an unlisted temperature: a = 7.634 Å, b = 8.076 Å and c = 8.737 Å (Edenharter et al., Zeitschrift für Kristallographie 131, 397, 1970; COD 9008199). The relaxed volume is 20.1% larger. In the measured cell, the relaxed fractional coordinates put every atom within 0.29 Å of its measured place."], "notes_on_the_results": {"notes": ["Relaxed PbCuAsS₃: space group Pmn2_1, 24 atoms in the primitive cell, 26.95 Å³ per atom, 4.54 g/cm³", "Neighbours: Pb1 has 5 S (1 at 2.83, 2 at 2.88 and 2 at 3.39 Å) [2 more S at 3.81 Å]. Pb2 has 4 S (2 at 2.84, 1 at 2.88 and 1 at 3.34 Å) [PbS₄, all to one side, with angles of 78, 91, 99 and 163°; 2 more S at 3.80 Å]. Cu has 4 S at 2.33 to 2.47 Å [CuS₄ tetrahedron, angles 104 to 116°]. As1 and As2 have 3 S at 2.33 to 2.38 Å [AsS₃ trigonal pyramid]. S1 has 2 Cu at 2.33 Å, 1 As at 2.34 Å and 1 Pb at 2.88 Å. S2 has 1 As at 2.38 Å, 2 Cu at 2.47 Å and 2 Pb at 2.83 and 3.34 Å. S3 has 1 As at 2.33 Å, 1 Cu at 2.39 Å (As–S–Cu 102°) and 2 Pb at 2.88 and 3.39 Å. S4 has 1 As at 2.33 Å, 1 Cu at 2.37 Å (As–S–Cu 107°) and 1 Pb at 2.84 Å. The shortest Pb–Cu distance is 3.68 Å and Cu–Cu 3.68 Å.", "Formation energy: −0.341 eV per atom, from fcc Pb (space group Fm-3m), fcc Cu (space group Fm-3m), grey As (space group R-3m) and orthorhombic S₈ (space group Fddd).", "Magnetism: no moments survive from a start with parallel spins.", "Band gap (BLYP): 0.75 eV, indirect, from Γ to a point near k = (0, 0.27, 0). At their nearest, the two edges' k-points lie 0.19 Å⁻¹ apart. The least direct gap is 0.79 eV, at a point near k = (0, 0.2, 0). Spin–orbit coupling, which is left out, may narrow or close this gap. In our tests on 186 insulators with lead, pooled over methods from PBE and r²SCAN to hybrids and G₀W₀, it took 0.3 eV off the gap in the median, and up to 1.4. Here k is in the reciprocal axes of the conventional cell."]}, "run_times": {"this_calculation": ["The learned potential PET-MAD, first guess at the structure, which DFT may not use (24 atoms): 19 s on 4 vCPUs (AMD EPYC).", "BLYP single point, 3 runs (24 atoms): from 36 s (64 k-points) to 58 s (3×3×3 k-mesh, spin-polarised) on 4 vCPUs (AMD EPYC), summing to 2.2 min.", "BLYP relaxation, 2 runs (24 atoms, 36 k-points): 23 s (2 steps) and 91 s (9 steps) on 16 vCPUs (AMD EPYC).", "BLYP single point with band energies (24 atoms, 36 k-points, bands at 73 k-points): 41 s on 16 vCPUs (AMD EPYC).", "BLYP single point with band energies, 2 runs (24 atoms, 36 k-points): 47 s (bands at 7 k-points) and 55 s (bands at 12 k-points) on 4 vCPUs (AMD EPYC).", "Together these used 58 vCPU-minutes."]}}